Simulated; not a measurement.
{"formula": "TiTaNbRh", "space_group": "F-43m", "property": "Bader charges", "method": {"name": "r²SCAN, with Bader's analysis of the density", "program": "our DFT code", "known_error": "In our tests on over 100 crystals, our DFT code's and VASP's mean charges of an element differed by 0.01 e in the median, and by about 0.3 e at most, in perchlorates, where our DFT code's match a calculation with all the electrons."}, "notes": ["A Bader charge is not an oxidation state: in a salt it's usually smaller, and in an alloy it also counts how the atoms share the space.", "Our own script averages the atoms' charges, and gives any maximum of the density on a bond between two like atoms of a non-metal or metalloid to those atoms.", "Electrons between the atoms, as in an electride, count as an atom's unless the density has a maximum there.", "The values leave out spin–orbit coupling."], "structure": {"cell": {"a": 6.365}, "sites": [["Ti", "4a", 0, 0, 0], ["Ta", "4b", 0.5, 0.5, 0.5], ["Nb", "4c", 0.25, 0.25, 0.25], ["Rh", "4d", 0.75, 0.75, 0.75]], "relaxed_in": "r²SCAN", "starting_structure": "a calculated one from the Alexandria database"}, "values": {"mean_charges_e": {"Ti": 1.24, "Ta": 0.56, "Nb": -0.09, "Rh": -1.7}, "mean_basin_volumes_Å3": {"Ti": 10.2, "Ta": 16.1, "Nb": 17.3, "Rh": 20.8}}, "ground_state": {"method": "r²SCAN", "program": "our DFT code", "energy_above_hull_meV_per_atom": 83, "magnetic_order": "none"}, "run_times": {"this_property": ["Our DFT code, r²SCAN single point with Bader charges (4 atoms, 15×15×15 k-mesh): 19 s on 4 vCPUs (Intel Xeon)."]}}